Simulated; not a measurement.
{"formula": "C12H18CdN10O10P2", "space_group": "P-1", "property": "spin–orbit splittings at the band edges", "method": {"name": "r²SCAN with spin–orbit coupling", "program": "dft", "known_error": "In our tests on 11 semiconductors with no atom heavier than tellurium, r²SCAN's split-off energies were typically 5% under the measured ones (in Carrier and Wei, arXiv:cond-mat/0403409), while its gaps are usually too narrow, and its spin splittings have had only one test against measurement (Sakano et al., arXiv:1205.3005)."}, "notes": ["The bands, and so the gap, were made self-consistent with spin–orbit coupling, with no atom moved.", "The crystal has an inversion, which with time reversal keeps every level twofold, so no band's spins are split.", "Coordinates of k are in the reciprocal axes of the conventional cell.", "The remaining notes are on the crystal's structure and ground state.", "In a crystal of molecules, the gap in r²SCAN+rVV10 was typically 35 to 45% narrower than by G₀W₀ in our tests."], "values": {"r²SCAN_gap_without_the_coupling_eV": 3.34, "r²SCAN_gap_with_the_coupling_eV": 3.33, "valence_top_at": "zone-boundary point k = (0.5, −0.5, 0)", "conduction_bottom_at": "zone-boundary point k = (0.5, 0, −0.5)", "valence_spin_splitting_meV": 0, "valence_spin_splitting_coefficient_α_eV_Å": 0, "conduction_spin_splitting_meV": 0, "conduction_spin_splitting_coefficient_α_eV_Å": 0}, "structure": {"cell": {"a": 6.809, "b": 9.15, "c": 9.431, "alpha": 100.31, "beta": 106.43, "gamma": 107.89}, "sites": [["Cd", "1a", 0, 0, 0], ["C", "2i", 0.2165, 0.6687, 0.3921], ["C", "2i", 0.2176, 0.4042, 0.4099], ["C", "2i", 0.2457, 0.8231, 0.461], ["C", "2i", 0.2494, 0.5675, 0.4836], ["C", "2i", 0.3108, 0.6261, 0.6437], ["C", "2i", 0.3398, 0.7825, 0.7075], ["P", "2i", 0.379, 0.249, 0.8884], ["O", "2i", 0.1387, 0.8283, 0.1087], ["O", "2i", 0.2489, 0.3564, 0.8907], ["O", "2i", 0.3031, 0.0991, 0.935], ["O", "2i", 0.3771, 0.1931, 0.7185], ["O", "2i", 0.369, 0.6531, 0.0076], ["N", "2i", 0.146, 0.194, 0.2387], ["N", "2i", 0.1588, 0.3438, 0.2573], ["N", "2i", 0.1941, 0.162, 0.3725], ["N", "2i", 0.24, 0.2932, 0.4824], ["N", "2i", 0.3063, 0.8753, 0.6153], ["H", "2i", 0.0006, 0.7482, 0.1057], ["H", "2i", 0.1703, 0.6266, 0.2684], ["H", "2i", 0.201, 0.767, 0.0518], ["H", "2i", 0.2228, 0.9085, 0.3981], ["H", "2i", 0.3292, 0.9932, 0.6634], ["H", "2i", 0.3254, 0.2505, 0.6413], ["H", "2i", 0.3354, 0.5512, 0.7184], ["H", "2i", 0.323, 0.5318, 0.967], ["H", "2i", 0.3912, 0.8377, 0.8303]], "relaxed_in": "r²SCAN+rVV10", "starting_structure": "a measured one from the Crystallography Open Database"}, "ground_state": {"method": "r²SCAN+rVV10", "program": "dft", "energy_above_hull_meV_per_atom": 193, "magnetic_order": "none"}, "notes_on_the_results": {"notes": ["Without the coupling, neither edge is a threefold level that lies clear of the other bands, so no split-off energy is given."]}, "run_times": {"this_property": ["r²SCAN single point, 2 runs (53 atoms): 11 s (24 k-points) and 24 s (96 k-points) on 16 vCPUs (Intel Xeon).", "r²SCAN single point with band energies, 3 runs (53 atoms, 24 k-points): from 7 s (bands at 15 k-points) to 29 s (bands at 94 k-points) on 16 vCPUs, summing to 44 s.", "r²SCAN+SOC single point with band energies (53 atoms, 24 k-points, with a search for the band edges over many further k-points): 42 s on 16 vCPUs (Intel Xeon).", "Together these used 32 vCPU-minutes."]}}